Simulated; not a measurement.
{"formula": "Fe3Ti(PO4)6", "space_group": "R3", "property": "magnetic ground state among collinear orders", "method": {"name": "r²SCAN+U (U = 2.5 eV on Fe and 1.4 eV on Ti)", "program": "dft", "known_error": "On oxides and halides with a U in our tests, it told rightly whether a magnet has a net moment or is an antiferromagnet in 158 of 184, missed measured ordered moments by 0.3 μB on average, and gave an order to 10 of 11 that really have none. Its competing phases and elements may have used one too. Put on one zero, their energies agreed within 0.13 meV per atom in nine of ten, but about one magnetic run in fifty ended in another state."}, "notes": ["The moments are spins alone, and a site's is that within a sphere whose radius is about 0.4 of its atom's shortest bond.", "A label such as Fe1 counts that element's sites, in the structure's order."], "caution": "Some of these results are doubtful; see the notes after them.", "values": {"magnetic_order": "ferromagnetic", "kind_of_order_is_decided_in_this_method": false, "net_moment_μB_per_formula_unit": 20.0, "magnetisation_T": 0.5, "site_moments_μB": {"Fe1": 4.06, "Fe2": 4.06, "Fe3": 4.06, "O1": 0.1, "O2": 0.31, "O3": 0.33, "O4": 0.27, "O5": 0.19, "O6": 0.21, "O7": 0.08, "O8": 0.31}, "spin_polarisation_at_fermi_level_percent": -100, "whole_band_gap_of_the_insulating_spin_eV": 3.87, "list_of_orders": [{"order": "parallel spins", "energy_meV_per_magnetic_atom": 0}, {"order": "spins opposed in none of the Fe1–Fe2 pairs at 4.86 Å, none of the Fe2–Fe3 pairs at 5.08 Å and all of the Fe1–Fe2 pairs at 5.55 Å", "energy_meV_per_magnetic_atom": 14.3}, {"order": "spins opposed in none of the Fe1–Fe2 pairs at 4.86 Å, 1/3 of the Fe2–Fe3 pairs at 5.08 Å and 2/3 of the Fe1–Fe2 pairs at 5.55 Å", "energy_meV_per_magnetic_atom": 26}, {"order": "spins opposed in all of the Fe1–Fe2 pairs at 4.86 Å, all of the Fe2–Fe3 pairs at 5.08 Å and all of the Fe1–Fe2 pairs at 5.55 Å", "energy_meV_per_magnetic_atom": 55}]}, "structure": {"cell": {"a": 8.592, "c": 22.064}, "sites": [["Fe", "3a", 0, 0, 0], ["Fe", "3a", 0, 0, 0.2204], ["Fe", "3a", 0, 0, 0.5044], ["Ti", "3a", 0, 0, 0.7212], ["P", "9b", 0.0495, 0.3791, 0.2802], ["P", "9b", 0.049, 0.6696, 0.7796], ["O", "9b", -0.0024, 0.8147, 0.7713], ["O", "9b", 0.007, 0.821, 0.0566], ["O", "9b", 0.0406, 0.2062, 0.5578], ["O", "9b", 0.0782, 0.2191, 0.2697], ["O", "9b", 0.1348, 0.4819, 0.6188], ["O", "9b", 0.1786, 0.7282, 0.1238], ["O", "9b", 0.1527, 0.4802, 0.3369], ["O", "9b", 0.181, 0.7233, 0.8326]], "relaxed_in": "r²SCAN+U (U = 2.5 eV on Fe and 1.4 eV on Ti)", "starting_structure": "a calculated one from the Alexandria database"}, "ground_state": {"method": "r²SCAN+U", "program": "dft", "energy_above_hull_meV_per_atom": 157}, "notes_on_the_results": {"notes": ["By their coarse meshes of k-points, the list's energies can be several meV off.", "The polarisation is averaged over about 0.1 eV, and is negative since it favours the minority spin.", "The magnetic order is undecided, since the lowest states are too close to rank with confidence. One of them has opposed spins and no net moment, and the values are for another.", "This is the lowest state found from 19 collinear starts. The list's distances and energies, per Fe, are from rougher runs with fewer k-points, on the structure relaxed from parallel spins. With the two compared states relaxed and with the full k-points, the best other state (spins opposed in none of the Fe1–Fe2 pairs at 4.86 Å, 2/3 of Fe2–Fe3 at 5.08 Å and 2/3 of Fe1–Fe2 at 5.55 Å) lies 0.2 meV per Fe higher. The gap depends on the order: in r²SCAN+U and on the same k-points, another state, with opposed spins and no net moment, has a gap of 0.20 eV. The list leaves out further states, from +30 up.", "The best other state, which lay at +48 meV per Fe in the rougher runs, has relaxed into a structure that differs from the ground state's by a strain of up to 1.7% and shifts of up to 0.25 Å. A start with parallel spins that is relaxed from there reaches no clearly lower form.", "The Fe ions lie on a symmetry axis and, by a rough count from the net moment, may have their d level partly filled. Uniform strains that split it led to no clearly lower state, but no run started from a Jahn–Teller distortion that alternates from ion to ion. So r²SCAN+U could have missed a gap that needs such a distortion, or an order of the orbitals or charges.", "The electrons with a U may settle in several states, and this is the lowest that a search found in this cell.", "It is a half-metal, with its gap in the majority spin.", "The crystal comes out as a metal with its U, which suits insulators: a U favours moments, and an order of charges or orbitals that would open a gap can be missed."]}}